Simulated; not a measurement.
{"formula": "Ba2(TeO2)(TeO3)", "space_group": "Pm", "property": "band gap under pressure", "method": {"name": "r²SCAN, from cells of slightly less and more volume with the shape and atoms relaxed, at 0 K", "program": "dft", "known_error": "In our tests of r²SCAN on nine mostly stiff crystals without moments, the gap's dE/d ln V was on average 1.0 eV from the measured one and its dE/dP 7 meV per GPa, though a soft crystal's error per GPa can be many times that."}, "notes": ["The slopes leave out spin–orbit coupling, which can change them."], "caution": "Some of these results are doubtful; see the notes after them.", "values": {"gap_slope_with_pressure_meV_per_GPa": -39.4, "gap_slope_with_log_volume_eV": 1.72, "least_direct_gap_slope_with_log_volume_eV": 0.94, "hydrostatic_bulk_modulus_GPa": 43.7}, "structure": {"cell": {"a": 4.557, "b": 5.973, "c": 7.169, "beta": 107.08}, "sites": [["Ba", "1a", 0, 0, 0], ["Ba", "1b", 0.3273, 0.5, 0.6427], ["Te", "1a", 0.7165, 0, 0.4633], ["Te", "1b", 0.604, 0.5, 0.1764], ["O", "1a", 0.2917, 0, 0.4289], ["O", "2c", 0.4915, 0.2592, 0.9894], ["O", "2c", 0.8311, 0.2358, 0.642]], "relaxed_in": "r²SCAN", "starting_structure": "a calculated one from the Alexandria database"}, "ground_state": {"method": "r²SCAN", "program": "dft", "energy_above_hull_meV_per_atom": 83, "band_gap_eV": 0.81, "band_gap_with_spin_orbit_eV": 0.83, "magnetic_order": "none"}, "notes_on_the_results": {"notes": ["With 2% less and more volume (steps of 0.02 in ln V), and the shape and atoms relaxed, the pressure changes by +0.93 and −0.82 GPa, which is a bulk modulus of 43.7 GPa. Each 1% of volume changes a by 0.26%, b by 0.24% and c by 0.54%, and the angles too.", "The r²SCAN gap changes by −33 meV when squeezed and by +36 meV when stretched, so dE/d ln V is 1.72 eV and dE/dP is −39.4 meV per GPa.", "The least direct gap changes by −17 meV when squeezed and by +20 meV when stretched, so its dE/d ln V is 0.94 eV and its dE/dP is −21.6 meV per GPa.", "A slope of under 1 eV in the volume is within the method's error, so even its sign is unsure.", "The remaining notes are on the crystal's structure and ground state.", "The crystal's relaxation began in space group P1 with 9 atoms in the primitive cell, and ended within 0.03 Å of the higher symmetry of space group Pm.", "At its size, the gap in r²SCAN is typically 20 to 40% too narrow, by our tests, and can be under half the real one."]}, "run_times": {"this_property": ["r²SCAN relaxation in a fixed cell, 9 runs (9 atoms, 224 k-points): from 13 s (1 step) to 32 s (6 steps) on 16 vCPUs (AMD EPYC), summing to 4.2 min.", "r²SCAN single point with band energies, 3 runs (9 atoms, bands at 104 k-points): from 9 s to 14 s (both of those: 144 k-points) on 16 vCPUs (AMD EPYC), summing to 35 s.", "Together these used 77 vCPU-minutes."]}}